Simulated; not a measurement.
{"formula": "YCu2ScO4", "space_group": "P-3m1", "property": "band gap", "method": {"name": "HSE06, without phonons or spin–orbit coupling, but for the values that name the coupling", "program": "dft", "known_error": "In our tests on 80 compounds of Cu or Ag, HSE06 missed the measured gap by 0.35 eV on average, and was usually too narrow."}, "notes": ["The remaining notes are on the crystal's structure and ground state.", "r²SCAN binds monovalent Cu in oxides too weakly against divalent Cu and the metal, by about 0.1 eV for each Cu atom in our test against measurement. So it makes Cu₂O unstable against CuO and Cu, though the real one is stable."], "structure": {"cell": {"a": 3.381, "c": 11.348}, "sites": [["Y", "1a", 0, 0, 0], ["Cu", "2d", "1/3", "2/3", 0.2569], ["Sc", "1b", 0, 0, 0.5], ["O", "2d", "1/3", "2/3", 0.0969], ["O", "2d", "1/3", "2/3", 0.4165]], "relaxed_in": "r²SCAN", "starting_structure": "a calculated one from the Open Quantum Materials Database"}, "values": {"band_gap_eV": 3.74, "gap_type": "indirect", "valence_top_at": "H", "conduction_bottom_at": "M", "least_direct_gap_eV": 3.83, "least_direct_gap_at": "M", "band_gap_with_spin_orbit_eV": 3.72}, "ground_state": {"method": "r²SCAN", "program": "dft", "energy_above_hull_meV_per_atom": 59, "band_gap_eV": 2.67, "magnetic_order": "none"}, "notes_on_the_results": {"notes": ["The gap with spin–orbit coupling is HSE06's, less the 0.02 eV that the coupling takes from the gap in r²SCAN on this structure."]}, "run_times": {"this_property": ["HSE06 single point with band energies (8 atoms, 98 k-points, bands at 5 k-points): 13 s on 16 vCPUs (AMD EPYC).", "r²SCAN+SOC single point with band energies (8 atoms, 98 k-points, with a search for the band edges over many further k-points): 7 s on 16 vCPUs (AMD EPYC).", "Together these used 5.3 vCPU-minutes.", "Of these, the runs added for a study of the band edges with spin–orbit coupling (methods run: r²SCAN+SOC) used 1.9 vCPU-minutes.", "A calculation may also rest on runs that weren't added for it."]}}